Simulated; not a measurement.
{"formula": "TiRhPtCu", "space_group": "Pmmm", "property": "electric field gradients and quadrupole couplings", "method": {"name": "r²SCAN", "program": "dft", "known_error": "These runs use's own PAW data, which differ from the ground state's."}, "notes": ["The gradients are for atoms at rest. Vzz is the tensor's principal value of largest size. A coupling is the size of eQVzz/h, for the isotope's tabulated quadrupole moment Q (Stone, IAEA, INDC(NDS)-0833, 2021).", "Spin–orbit coupling is left out, which can move the gradients at and beside Pt. In our tests it moved some heavy elements' by next to nothing, and Bi's in Bi₂Se₃ by over half.", "We haven't compared a gradient at Pt with measurement, so the known error doesn't cover it."], "caution": "Some of these results are doubtful; see the notes after them.", "structure": {"cell": {"a": 3.523, "b": 3.874, "c": 4.044}, "sites": [["Ti", "1a", 0, 0, 0], ["Rh", "1f", 0.5, 0.5, 0], ["Pt", "1d", 0.5, 0, 0.5], ["Cu", "1g", 0, 0.5, 0.5]], "relaxed_in": "r²SCAN", "starting_structure": "a calculated one from the Alexandria database"}, "values": {"sites": {"Ti": {"Vzz_1e21_V_per_m2": -1.2, "asymmetry": 0.34, "isotope": "49Ti", "quadrupole_coupling_size_MHz": 7.16, "highest_NQR_line_MHz": 1.52}, "Rh": {"Vzz_1e21_V_per_m2": -8.28, "asymmetry": 0.6}, "Pt": {"Vzz_1e21_V_per_m2": 18.1, "asymmetry": 0.48, "Vzz_axis": "along a"}, "Cu": {"Vzz_1e21_V_per_m2": -2.44, "asymmetry": 0.37, "isotope": "63Cu", "quadrupole_coupling_size_MHz": 13.0, "highest_NQR_line_MHz": 6.63}}}, "ground_state": {"method": "r²SCAN", "program": "dft", "energy_above_hull_meV_per_atom": 0, "magnetic_order": "none"}, "notes_on_the_results": {"notes": ["By Löwdin's projections in the DFT code, Pt's d orbitals hold 9.01 electrons, and dxy + dx²−y² − (dxz + dyz)/2 − dz² is −0.03, with z along the axis of Vzz. These counts move charge from anions to cations, so they compare only between sites with like neighbours, and to about 0.03 electron. A positive imbalance makes Vzz more positive, but uneven p orbitals, which aren't counted, often outweigh it.", "The gradient at Pt is what is left of large parts that cancel.", "At Ti, Rh and Cu, a coarser mesh of k-points may change the gradient by up to a quarter, or by 0.04 × 10²¹ V/m² where it is small."]}, "run_times": {"this_property": ["r²SCAN single point with electric field gradients (4 atoms, 18,354 k-points): 3.0 min on 4 vCPUs (Intel Xeon).", "r²SCAN single point with electric field gradients on a coarser k-mesh as a check (4 atoms, 7,140 k-points): 66 s on 4 vCPUs (Intel Xeon).", "r²SCAN single point (4 atoms, 3,744 k-points): 42 s on 4 vCPUs (AMD EPYC).", "Together these used 19 vCPU-minutes."]}}